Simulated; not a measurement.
{"material": "amorphous SiO₂/largely crystalline HfO₂ with an oxide layer of 50% C and 50% Ca", "family": "dipole layers between amorphous silica and largely crystalline hafnia", "design": {"dopant": "C", "codopant": "Ca", "share": 50}, "added_cations_1e14_per_cm2": {"C": 3.63, "Ca": 3.63}, "method": "Learned potentials made this structure. NEP89 quenched the two films, and PET-MAD relaxed them, and then, with every mass set to 25 u, melted the middle of the stack at 5000 K, held it at 3200 K for 4.5 ps, cooled it to 1400 K in 9 ps and then to 100 K, and relaxed it. r²SCAN at 500 eV (PAW, Γ point, dipole correction) then relaxed it for up to 12 steps, towards 0.12 eV/Å. Atoms tagged 0 stayed where the potentials put them, and those tagged 2 moved as one body. The undoped stacks' and crystalline oxides' values were calculated beforehand in the DFT code, with the same PAW files. A threshold shift is the vacuum step of a blank, which is the same stack with a layer of HfO₂, less this stack's. In trials with C alone, no chain of bonds joined the silica to the hafnia in 12 of 16 cells. The shift of such a cell is that of two separate faces with the oxide between them, and not of a bonded gate stack. About half of the carbon was free CO₂.", "check_against_measurements": "This method missed its check: for six elements, differences between mean shifts were 0.32 V off, where 0.25 was allowed and predicting no change gives 0.44. That supports a large change's direction, and not its size. The other quantities are unchecked. No measured shift was compared for C. No measured shift was compared for Ca.", "limits": "There is no silicon channel, gate metal or fixed charge, and the layer was put at the interface by hand. The potentials have no explicit long-range electrostatics. PET-MAD's energies favour large dipoles more than r²SCAN's do, so it probably exaggerates differences between layers. The slab's free faces can set its gap. The melt's height is fixed by an assumed volume for each oxide, which the added thickness mostly repeats.", "note": "This is one small glass. Its step scatters from glass to glass by 0.6 to 1.2 V, depending on the layer, so only the mean of many is a prediction. A state's shares are as the DFT code divides it among the atoms, and another division would give other shares.", "zero_of_the_shifts": "The blank only adds HfO₂ to HfO₂, which should shift nothing, yet its vacuum step lies 0.26 ± 0.05 V from that of the stack with no layer, for an unknown cause. So the zero of these shifts is unsure by about that much, and those from the blank were mostly more negative than the measured ones.", "threshold_shift_of_all_cells_V": {"mean": -0.777, "standard_error": 0.092, "cells": 124, "mean_from_the_stack_with_no_layer": -0.517}, "r2SCAN": {"vacuum_step_hafnia_less_silica_eV": -1.308, "slab_gap_eV": 3.943, "highest_filled_state_shares": {"O": 0.95, "Si": 0.0, "Hf": 0.01, "Ca": 0.03, "C": 0.02}, "lowest_empty_state_shares": {"O": 0.39, "Si": 0.0, "Hf": 0.61, "Ca": 0.0, "C": 0.0}, "threshold_shift_V": -0.153, "largest_force_left_eV_per_angstrom": 0.275, "dopants": {"C": {"effective_coordination_number": 2.67, "oxygen_bond_angstrom": 1.249, "share_of_its_oxygens_on_Si": 0.0, "share_of_its_oxygens_on_Hf": 0.45}, "Ca": {"effective_coordination_number": 5.12, "oxygen_bond_angstrom": 2.34, "share_of_its_oxygens_on_Si": 0.33, "share_of_its_oxygens_on_Hf": 0.39}}, "Si_O_Si_bridges": 46, "oxygens_on_one_Si": 4, "O_O_bonds": 0}, "structure_from_the_learned_potentials": {"cell_angstrom": [10.5, 10.5, 30.0], "elements": "O Si O O O O O O O O O O O Si Si Si O O Si Si O O O O Si Si O Si Si O Si O Si O O O O Si O Si Si O O O Si O O O O O Si O O O O O O O Si O Si O Si O O Si Si Si Si O O O Hf O O Hf Hf O O O O O O O O O O O O Hf O O O Hf O Hf O O O O O O Hf O Hf O O Hf Hf Hf O O Hf O O O Hf Hf O O O O Hf O Hf Hf O Hf O Hf O Hf O O Hf Hf O O O Hf O O O Hf O O Ca Ca C Ca O O O O O O O O Ca C C O O C", "tags": "01100111000100001100110111110001100100111000001010010110000111100011001111121122222111212221111211212221112211212222112211212122112221122211121211111111111111111111", "positions_angstrom": [[9.02, 7.674, 6.367], [8.257, 6.955, 12.297], [1.838, 9.447, 10.045], [6.569, 7.898, 8.977], [5.704, 0.952, 8.019], [3.65, 7.88, 10.936], [9.748, 6.422, 12.539], [2.33, 1.639, 10.211], [7.184, 9.766, 6.429], [5.627, 4.313, 5.801], [6.888, 3.154, 7.686], [1.165, 6.942, 10.908], [9.786, 10.264, 6.327], [10.114, 6.482, 6.705], [3.222, 9.884, 6.647], [6.782, 3.162, 6.057], [7.848, 7.616, 13.731], [1.116, 4.987, 12.714], [4.653, 4.762, 7.067], [9.652, 3.538, 6.342], [5.49, 5.839, 10.503], [7.795, 9.497, 15.572], [3.261, 10.345, 8.199], [5.803, 2.637, 10.078], [5.8, 5.414, 12.02], [2.235, 7.853, 10.092], [5.694, 9.149, 12.377], [8.628, 9.018, 14.263], [9.175, 4.836, 8.964], [6.327, 1.685, 5.567], [5.993, 0.391, 6.495], [7.24, 10.09, 10.469], [4.379, 8.066, 12.38], [0.166, 2.249, 6.2], [3.303, 5.57, 6.642], [1.882, 2.446, 12.91], [5.41, 5.811, 8.033], [2.508, 6.942, 7.059], [5.019, 6.582, 12.854], [5.611, 2.385, 11.677], [7.756, 8.782, 9.684], [2.224, 7.022, 8.652], [3.272, 8.268, 6.567], [9.987, 6.098, 8.297], [8.67, 9.215, 6.858], [1.891, 0.118, 6.026], [8.287, 7.817, 10.916], [4.352, 3.371, 7.903], [6.668, 1.329, 12.27], [10.084, 5.055, 5.895], [0.534, 0.724, 6.729], [10.011, 4.764, 10.421], [1.067, 7.062, 6.348], [3.507, 8.529, 13.621], [5.659, 3.842, 12.397], [8.748, 9.251, 8.479], [8.274, 3.358, 5.486], [9.363, 3.619, 7.925], [5.638, 2.512, 8.492], [4.228, 1.579, 11.92], [6.912, 10.238, 12.06], [3.195, 4.451, 14.39], [0.309, 5.719, 11.513], [4.597, 10.316, 5.927], [0.81, 0.624, 8.359], [6.348, 6.304, 9.232], [2.833, 2.314, 11.587], [2.41, 4.067, 13.091], [2.168, 0.381, 9.249], [7.698, 5.417, 9.228], [8.207, 9.971, 12.997], [3.132, 3.934, 11.548], [0.228, 7.581, 18.355], [1.333, 0.065, 16.117], [7.262, 9.252, 20.823], [2.004, 0.776, 24.082], [1.962, 9.64, 20.266], [5.567, 3.516, 18.704], [3.753, 7.175, 24.513], [3.752, 9.982, 24.454], [7.251, 9.984, 24.462], [7.254, 1.925, 24.512], [3.753, 4.732, 24.459], [5.675, 1.377, 20.01], [7.26, 3.588, 20.846], [7.308, 0.794, 17.846], [8.993, 4.779, 22.506], [0.789, 7.031, 16.646], [9.002, 7.5, 22.698], [9.002, 0.778, 24.084], [5.502, 10.027, 22.5], [2.11, 7.901, 19.079], [7.388, 5.621, 12.209], [5.381, 9.975, 20.39], [0.174, 8.66, 20.829], [2.003, 6.027, 24.086], [3.601, 6.041, 20.273], [5.566, 8.978, 18.623], [8.992, 10.028, 22.5], [10.086, 3.74, 14.945], [7.251, 4.735, 24.467], [5.502, 4.779, 22.505], [5.504, 0.777, 24.086], [9.829, 1.512, 14.368], [5.447, 5.056, 20.082], [3.801, 8.784, 20.885], [3.753, 1.923, 24.512], [0.254, 3.363, 22.986], [0.07, 2.308, 19.383], [2.011, 4.868, 20.386], [2.001, 4.774, 22.504], [0.585, 0.684, 20.404], [3.755, 8.612, 22.983], [2.004, 2.248, 22.694], [5.503, 7.5, 22.7], [2.0, 10.023, 22.499], [4.044, 7.558, 18.377], [8.842, 4.96, 20.351], [0.251, 9.982, 24.452], [0.254, 7.175, 24.512], [3.358, 0.45, 19.667], [0.201, 3.671, 20.921], [0.254, 8.612, 22.982], [6.637, 7.464, 16.767], [7.253, 3.368, 22.989], [9.146, 9.961, 20.415], [7.254, 7.176, 24.514], [3.754, 3.364, 22.986], [1.992, 3.294, 19.041], [7.244, 2.355, 19.072], [0.255, 1.923, 24.511], [9.002, 6.029, 24.089], [5.505, 2.25, 22.7], [7.235, 6.037, 20.058], [7.359, 9.385, 17.513], [5.504, 6.028, 24.09], [9.003, 2.252, 22.698], [0.252, 4.733, 24.457], [3.684, 7.893, 16.546], [3.894, 2.283, 19.152], [3.799, 3.56, 20.821], [2.003, 7.497, 22.696], [0.939, 9.766, 18.157], [7.253, 8.617, 22.986], [5.572, 2.342, 15.686], [0.343, 1.358, 17.606], [1.873, 8.565, 15.23], [9.924, 6.236, 15.06], [9.967, 2.614, 14.656], [4.842, 4.475, 16.093], [10.121, 8.559, 14.525], [8.959, 3.61, 18.817], [8.666, 6.55, 16.985], [8.764, 1.35, 20.002], [7.007, 5.391, 16.05], [0.183, 5.931, 19.637], [8.971, 8.892, 18.604], [4.046, 1.806, 17.199], [5.256, 8.651, 15.133], [7.429, 6.432, 16.615], [4.948, 1.424, 16.266], [4.924, 5.833, 18.21], [5.084, 0.183, 16.048], [0.885, 0.231, 17.248]]}, "structure_after_r2SCAN": {"cell_angstrom": [10.5, 10.5, 30.0], "elements": "O Si O O O O O O O O O O O Si Si Si O O Si Si O O O O Si Si O Si Si O Si O Si O O O O Si O Si Si O O O Si O O O O O Si O O O O O O O Si O Si O Si O O Si Si Si Si O O O Hf O O Hf Hf O O O O O O O O O O O O Hf O O O Hf O Hf O O O O O O Hf O Hf O O Hf Hf Hf O O Hf O O O Hf Hf O O O O Hf O Hf Hf O Hf O Hf O Hf O O Hf Hf O O O Hf O O O Hf O O Ca Ca C Ca O O O O O O O O Ca C C O O C", "tags": "01100111000100001100110111110001100100111000001010010110000111100011001111121122222111212221111211212221112211212222112211212122112221122211121211111111111111111111", "positions_angstrom": [[9.02, 7.674, 6.367], [8.24, 7.047, 12.243], [1.818, 9.447, 10.038], [6.569, 7.898, 8.977], [5.704, 0.952, 8.019], [3.696, 7.903, 10.82], [9.734, 6.528, 12.5], [2.337, 1.631, 10.212], [7.184, 9.766, 6.429], [5.627, 4.313, 5.801], [6.888, 3.154, 7.686], [1.199, 6.937, 10.922], [9.786, 10.264, 6.327], [10.114, 6.482, 6.705], [3.222, 9.884, 6.647], [6.782, 3.162, 6.057], [7.812, 7.754, 13.633], [0.978, 4.936, 12.691], [4.653, 4.762, 7.067], [9.652, 3.538, 6.342], [5.481, 5.849, 10.493], [7.59, 9.806, 15.295], [3.261, 10.345, 8.199], [5.783, 2.693, 10.071], [5.784, 5.495, 12.024], [2.236, 7.859, 10.072], [5.642, 9.266, 12.333], [8.516, 9.208, 14.106], [9.175, 4.836, 8.964], [6.327, 1.685, 5.567], [5.993, 0.391, 6.495], [7.124, 10.149, 10.347], [4.354, 8.136, 12.288], [0.166, 2.249, 6.2], [3.303, 5.57, 6.642], [1.878, 2.459, 12.914], [5.41, 5.811, 8.033], [2.508, 6.942, 7.059], [4.994, 6.683, 12.814], [5.585, 2.476, 11.67], [7.72, 8.826, 9.651], [2.224, 7.022, 8.652], [3.272, 8.268, 6.567], [9.987, 6.098, 8.297], [8.67, 9.215, 6.858], [1.891, 0.118, 6.026], [8.289, 7.897, 10.871], [4.352, 3.371, 7.903], [6.658, 1.417, 12.22], [10.084, 5.055, 5.895], [0.534, 0.724, 6.729], [9.981, 4.782, 10.42], [1.067, 7.062, 6.348], [3.363, 8.653, 13.411], [5.62, 3.926, 12.399], [8.748, 9.251, 8.479], [8.274, 3.358, 5.486], [9.363, 3.619, 7.925], [5.638, 2.512, 8.492], [4.22, 1.651, 11.928], [6.861, 10.337, 11.939], [3.136, 4.603, 14.264], [0.27, 5.75, 11.498], [4.597, 10.316, 5.927], [0.81, 0.624, 8.359], [6.348, 6.304, 9.232], [2.806, 2.339, 11.581], [2.323, 4.098, 13.033], [2.168, 0.381, 9.249], [7.698, 5.417, 9.228], [8.226, 10.063, 12.756], [3.046, 3.963, 11.494], [0.22, 7.906, 18.154], [1.296, 0.336, 15.651], [7.231, 9.554, 20.405], [1.96, 1.09, 23.643], [1.945, 10.024, 19.848], [5.558, 3.802, 18.305], [3.71, 7.488, 24.075], [3.709, 10.295, 24.016], [7.208, 10.297, 24.023], [7.211, 2.239, 24.074], [3.71, 5.046, 24.021], [5.587, 1.731, 19.638], [7.205, 3.865, 20.4], [7.219, 0.735, 17.78], [8.95, 5.093, 22.067], [0.588, 7.147, 16.467], [8.959, 7.814, 22.26], [8.959, 1.092, 23.646], [5.458, 10.341, 22.062], [2.054, 8.189, 18.853], [7.375, 5.706, 12.192], [5.388, 10.304, 19.933], [0.134, 9.036, 20.41], [1.96, 6.34, 23.648], [3.56, 6.323, 19.881], [5.538, 9.133, 18.265], [8.949, 10.341, 22.062], [9.884, 3.943, 15.101], [7.208, 5.048, 24.029], [5.459, 5.092, 22.066], [5.461, 1.091, 23.647], [9.362, 1.808, 14.351], [5.445, 5.32, 19.695], [3.797, 9.145, 20.442], [3.71, 2.236, 24.073], [0.211, 3.677, 22.548], [0.041, 2.64, 18.893], [1.944, 5.179, 19.977], [1.958, 5.088, 22.065], [0.56, 1.034, 19.932], [3.712, 8.926, 22.545], [1.961, 2.562, 22.256], [5.46, 7.813, 22.262], [1.957, 10.337, 22.06], [3.964, 7.822, 18.132], [8.787, 5.213, 19.929], [0.208, 10.296, 24.013], [0.211, 7.488, 24.073], [3.345, 0.751, 19.086], [0.151, 3.946, 20.486], [0.21, 8.925, 22.544], [6.158, 7.736, 16.086], [7.21, 3.682, 22.55], [9.09, 10.33, 19.982], [7.211, 7.49, 24.076], [3.711, 3.677, 22.547], [1.929, 3.642, 18.606], [7.194, 2.567, 18.642], [0.212, 2.237, 24.072], [8.959, 6.342, 23.651], [5.462, 2.564, 22.262], [7.208, 6.334, 19.658], [7.338, 9.335, 17.214], [5.461, 6.341, 23.652], [8.96, 2.565, 22.26], [0.209, 5.046, 24.019], [3.466, 8.248, 16.355], [3.835, 2.632, 18.721], [3.73, 3.854, 20.397], [1.96, 7.811, 22.258], [0.994, 10.033, 17.704], [7.21, 8.931, 22.548], [5.724, 2.778, 15.532], [0.283, 1.596, 17.16], [1.686, 8.676, 14.997], [9.623, 6.409, 15.0], [9.632, 2.861, 14.727], [4.737, 4.831, 15.857], [9.984, 8.77, 14.471], [8.895, 3.9, 18.341], [8.198, 7.245, 16.671], [8.756, 1.744, 19.641], [6.979, 5.696, 15.62], [0.111, 6.226, 19.346], [9.021, 9.13, 18.293], [3.828, 2.571, 16.684], [4.923, 9.274, 14.933], [7.085, 6.835, 16.114], [4.808, 2.01, 15.923], [4.923, 6.136, 17.861], [4.733, 0.786, 15.693], [0.872, 0.49, 16.792]]}, "run_times": ["melt and quench of 2 cells with the learned potential PET-MAD, 64 runs (164 atoms): 2,156 to 4,932 s each on 4 vCPUs (AMD EPYC, Intel Xeon).", "r²SCAN relaxation, 125 runs (164 atoms): 141 to 1,114 s each on 16 vCPUs (AMD EPYC, Intel Xeon).", "HSE06 single point, 4 runs (164 atoms): 451 to 696 s each on 16 vCPUs (AMD EPYC)."]}